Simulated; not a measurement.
{"formula": "LaCe3Th2P6", "space_group": "C2/m", "property": "magnetic ground state among collinear orders", "method": {"name": "r²SCAN+rVV10", "program": "dft", "known_error": "On compounds of Ce, Yb and the actinides in our tests, it told rightly whether a magnet has a net moment or is an antiferromagnet in 29 of 41, and gave moments to 30 of 43 that have no magnetic order. Its competing phases and elements may have used any of our builds. Put on one zero, their energies agreed within 0.13 meV per atom in nine of ten, but about one magnetic run in fifty ended in another state."}, "notes": ["The moments are spins alone, and a site's is that within a sphere whose radius is about 0.4 of its atom's shortest bond.", "A label such as Ce1 counts that element's sites, in the structure's order.", "The values with spin–orbit coupling rest on a further run, with no atom moved and the spins started along c. All the others leave it out. A small change in Ce's spin doesn't show that the coupling matters little.", "r²SCAN leaves the 4f electron of trivalent Ce at the Fermi level, which can make an insulator a metal. A partly filled 4f shell has several states in r²SCAN, and a calculation can end in one that is up to 0.1 eV per atom above the lowest.", "r²SCAN+rVV10 can give a metal moments that are too large, or that the real one lacks, and can choose the wrong order.", "The moment on Ce is the spin alone, without the orbital moment, which opposes the spin and is usually larger."], "caution": "Some of these results are doubtful; see the notes after them.", "values": {"magnetic_order": "antiferromagnetic", "kind_of_order_is_decided_in_this_method": false, "net_moment_μB_per_formula_unit": 0.0, "site_moments_μB": {"Ce1": [0.91, -0.91], "Ce2": [0.91, -0.91]}, "with_spin_orbit": {"sizes_of_spin_moments_μB": {"Ce": 0.88}}, "without_it_on_the_same_k_points": {"sizes_of_spin_moments_μB": {"Ce": 0.9}}, "list_of_orders": [{"order": "the ground state's order (spins opposed in all of the Ce2–Ce2 pairs at 4.15 Å, half of the Ce1–Ce2 pairs at 4.17 Å, all at 4.20 Å and half at 7.24 Å)", "energy_meV_per_magnetic_atom": -1.0}, {"order": "spins opposed in all of the Ce2–Ce2 pairs at 4.15 Å, half of the Ce1–Ce2 pairs at 4.17 Å, none at 4.20 Å and half at 7.24 Å", "energy_meV_per_magnetic_atom": -0.2}, {"order": "spins opposed in none of the Ce2–Ce2 pairs at 4.15 Å, all of the Ce1–Ce2 pairs at 4.17 Å, all at 4.20 Å and none at 7.24 Å", "energy_meV_per_magnetic_atom": 0.0}, {"order": "parallel spins", "energy_meV_per_magnetic_atom": 0}]}, "structure": {"cell": {"a": 7.245, "b": 12.548, "c": 7.239, "beta": 109.48}, "sites": [["La", "2a", 0, 0, 0], ["Ce", "2d", 0, 0.5, 0.5], ["Ce", "4h", 0, 0.1653, 0.5], ["Th", "4g", 0, 0.333, 0], ["P", "4i", 0.2571, 0, 0.7522], ["P", "8j", 0.2473, 0.3302, 0.7515]], "relaxed_in": "r²SCAN+rVV10", "starting_structure": "a calculated one from the Alexandria database"}, "ground_state": {"method": "r²SCAN+rVV10", "program": "dft", "energy_above_hull_meV_per_atom": 2}, "notes_on_the_results": {"notes": ["By their coarse meshes of k-points, the list's energies can be several meV off.", "The magnetic order is undecided, since the lowest states are too close to rank with confidence. One of them has a net moment of 0.9 μB per formula unit, and the values are for another. Spins are opposed in all of the Ce2–Ce2 pairs at 4.15 Å and in half of the Ce1–Ce2 pairs at 4.17 Å. The spins form alternating (1 1 −1) layers, 1.8 Å apart.", "This is the lowest state found from 14 collinear starts. The list's distances and energies, per Ce, are from rougher runs with fewer k-points, on the structure relaxed from parallel spins. With the full k-points, and relaxed only where that promised a gain, this state lies 2.3 meV per Ce below parallel spins. Relaxing this order promised next to no gain, so its structure is the one to which the parallel start relaxed. The list leaves out further states, from 0.0 up."]}}